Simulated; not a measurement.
{"formula": "Sr5Au2Bi", "space_group": "I4/mcm", "property": "Bader charges", "method": {"name": "r²SCAN, with Bader's analysis of the density", "program": "our DFT code", "known_error": "In our tests on over 100 crystals, our DFT code's and VASP's mean charges of an element differed by 0.01 e in the median, and by about 0.3 e at most, in perchlorates, where our DFT code's match a calculation with all the electrons."}, "notes": ["A Bader charge is not an oxidation state: in a salt it's usually smaller, and in an alloy it also counts how the atoms share the space.", "Our own script averages the atoms' charges, and gives any maximum of the density on a bond between two like atoms of a non-metal or metalloid to those atoms.", "Electrons between the atoms, as in an electride, count as an atom's unless the density has a maximum there.", "The values leave out spin–orbit coupling."], "caution": "The crystal's structure or ground state is in some doubt; see the notes after the results.", "values": {"mean_charges_e": {"Sr": 1.2, "Au": -1.89, "Bi": -2.25}, "mean_basin_volumes_Å3": {"Sr": 25.3, "Au": 44.5, "Bi": 65.4}}, "structure": {"cell": {"a": 8.489, "c": 15.583}, "sites": [["Sr", "4c", 0, 0, 0], ["Sr", "16l", 0.1688, 0.6688, 0.1376], ["Au", "8h", 0.3763, 0.8763, 0], ["Bi", "4a", 0, 0, 0.25]], "relaxed_in": "r²SCAN", "starting_structure": "a calculated one, made by putting other elements into a structure from the Materials Project or the Crystallography Open Database and relaxing it with the learned potential PET-OMat"}, "ground_state": {"method": "r²SCAN", "program": "our DFT code", "energy_above_hull_meV_per_atom": 23, "magnetic_order": "ferromagnetic"}, "notes_on_the_results": {"notes": ["The remaining notes are on the crystal's structure and ground state.", "DFT often gives a metal weak moments that the real one lacks, so this one's may not be real."]}, "run_times": {"this_property": ["Our DFT code, r²SCAN single point with Bader charges (16 atoms, 200 k-points, spin-polarised): 56 s on 16 vCPUs (AMD EPYC)."]}}